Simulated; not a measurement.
{"material": "Ta₃Au on SiGe(110)", "family": "metallic compounds on silicon and germanium", "design": {"semiconductor": "SiGe", "face": "(110)", "contact": "Ta3Au"}, "name": "Ta₃Au on SiGe(110)", "semiconductor": "SiGe", "semiconductor_face": "(110)", "contact": "Ta3Au", "contact_structure": "relaxed from COD 1510309", "contact_space_group": "Pm-3n", "spin": "none, so any magnetic order is left out", "terminating_element": null, "segregated_element": null, "method": "Periodic cells of alternating semiconductor and contact, each with two interfaces and its own orientation of the contact, which takes the strain. The learned potential PET-MAD chose each cell's endings and arrangement. Our DFT code then relaxed all but the semiconductor's middle in r²SCAN (PAW, 480 eV). A barrier joins r²SCAN's Fermi level to the bulk's HSE06 band edges through the electrostatic potential in that middle, with spin–orbit coupling in the valence edge. It and the interface energy are means of the cell's two interfaces. The interface energy is against the bulk semiconductor and the strained contact, whose strain energy is the learned potential's, at the chemical potentials given, which are in the middle of any range that is left free, and against the pure element for any added atoms. That with no reservoir has each cell at the potentials that favour it least, of those that the two crystals allow. A relaxation has settled once its forces are under 0.12 eV/Å and the next step promises under 0.03 eV, or once they are under 0.35 eV/Å and two steps have gained under 0.03 eV.", "check_against_measurements": {"summary": "This method failed its comparison with measurements on such contacts. Against published barriers of 12 compound contacts on Si and Ge, half of them sputtered nitrides and most with one reading, it was 0.30 eV off (root mean square). The difference between two contacts was 0.36 eV off, which is worse than the 0.26 eV of predicting none, and had the right sign in only 7 of 18 pairs that differ by 0.2 eV or more. Three of the nitrides, including the worst miss, had an amorphous layer at the interface, which the calculation lacks, but it fails without them too. SiGe and interface energies are unchecked. So these values are this method's, and aren't known to be a real contact's.", "properties": {}}, "notes": ["every interface is clean and at 0 K; the search lets the outer 3 to 4 Å of each crystal mix, which for a reactive metal can take up most or all of the contact, as that may be only 11 Å thick", "the search is short and can miss the lowest arrangement, and the barriers have no image lowering or band bending", "the k-mesh is shifted to leave out the zone's centre, so states at a band's very edge aren't sampled; a negative barrier means that the Fermi level lies in the band, and its size is rough", "VASP supplied the band edges' small steps from the k-mesh to the true extrema, and the spin–orbit shift", "SiGe is an ordered crystal, which stands for the alloy with equal parts"], "caution": "Some of these results are doubtful; see the notes after them.", "electron_barrier_eV": 0.62, "hole_barrier_eV": 0.42, "hse06_band_gap_eV": 1.03, "interface_energy_J_per_m2": 0.79, "interface_energy_with_no_reservoir_J_per_m2": 0.82, "values_are": "means over the cells", "cells_without_a_result": 0, "barrier_standard_error_eV": 0.08, "barrier_standard_error_is": "from the 0.14 eV by which such a contact's cells usually scatter", "chemical_potentials_against_the_elements_eV": {"Si": 0.01, "Ge": 0.01, "Ta": -0.04, "Au": -0.13}, "cells": [{"contact_face": "(210)", "contact_strains_percent": [6.4, 1.0], "area_angstrom2": 65.2, "formula": "Au11Ge37Si37Ta30", "electron_barrier_eV": 0.64, "hole_barrier_eV": 0.4, "interface_energy_J_per_m2": 0.6, "rough_electron_barriers_at_the_semiconductors_upper_and_lower_faces_from_the_field_in_its_middle_eV": [0.83, 0.45], "k_mesh": [6, 2, 1], "largest_force_eV_per_angstrom": 0.076, "relaxation_settled": true, "thickest_mixed_layer_angstrom": 2.2, "contact_atoms": 41, "contact_atoms_over_3.6_angstrom_from_the_semiconductors": 18, "structure_from_the_learned_potential": {"lattice_angstrom": [[0.0, 5.545, 0.0], [-11.762, 0.0, 0.0], [1.439, -2.588, 35.118]], "species": ["Au", "Ta", "Ta", "Au", "Ta", "Si", "Ta", "Ta", "Au", "Si", "Ta", "Ge", "Ta", "Si", "Ge", "Ge", "Si", "Ge", "Ge", "Ge", "Si", "Si", "Si", "Si", "Ge", "Si", "Ge", "Ge", "Si", "Si", "Si", "Ge", "Ge", "Ge", "Si", "Si", "Si", "Ge", "Ge", "Ge", "Si", "Si", "Si", "Ge", "Ge", "Ge", "Si", "Si", "Si", "Ge", "Ge", "Ge", "Si", "Si", "Si", "Ge", "Ge", "Ge", "Si", "Si", "Si", "Ge", "Ge", "Ge", "Si", "Si", "Si", "Ge", "Ge", "Ge", "Si", "Si", "Ge", "Si", "Ge", "Ge", "Ge", "Ge", "Au", "Si", "Si", "Si", "Ge", "Ge", "Ta", "Ta", "Si", "Ta", "Au", "Ta", "Ta", "Au", "Ta", "Ta", "Ta", "Au", "Ta", "Ta", "Ta", "Au", "Ta", "Ta", "Ta", "Ta", "Au", "Ta", "Ta", "Au", "Ta", "Ta", "Ta", "Ta", "Au", "Ta", "Ta"], "cartesian_positions_angstrom": [[-5.079, 0.169, -15.251], [-9.693, 0.344, -14.436], [-2.94, 1.604, -14.12], [-8.782, 3.157, -13.951], [-2.826, 4.402, -14.05], [-7.156, 5.488, -13.942], [-5.958, 2.794, -13.942], [-0.022, 3.259, -13.859], [-0.578, 0.52, -13.023], [-10.174, 1.863, -12.284], [-5.021, 0.177, -12.32], [-4.142, 3.042, -12.042], [-7.683, 1.376, -11.912], [-1.777, 2.532, -11.888], [-7.022, 3.944, -11.571], [-11.642, 4.118, -11.489], [-3.938, 5.516, -9.962], [-5.915, 1.441, -9.866], [-9.812, 1.4, -9.829], [-1.972, 1.36, -9.77], [-7.86, 5.481, -9.765], [-11.744, 5.555, -9.642], [-5.849, 2.784, -7.896], [-9.805, 2.774, -7.862], [-3.914, 4.187, -7.934], [-1.969, 2.779, -7.839], [-7.835, 4.124, -7.811], [-11.762, 4.138, -7.736], [-0.004, 0.024, -5.84], [-7.827, 0.011, -5.882], [-3.926, -0.016, -5.917], [-1.979, 1.39, -5.88], [-9.79, 1.386, -5.89], [-5.863, 1.401, -5.912], [-9.802, 2.772, -3.921], [-5.881, 2.772, -3.921], [-1.96, 2.772, -3.921], [0.0, 4.158, -3.921], [-7.841, 4.158, -3.921], [-3.921, 4.158, -3.921], [-7.841, 0.0, -1.96], [-3.921, 0.0, -1.96], [0.0, 0.0, -1.96], [-9.802, 1.386, -1.96], [-5.881, 1.386, -1.96], [-1.96, 1.386, -1.96], [-5.881, 2.772, 0.0], [-1.96, 2.772, 0.0], [-9.802, 2.772, 0.0], [-7.841, 4.158, 0.0], [-3.921, 4.158, 0.0], [0.0, 4.158, 0.0], [-3.921, 0.0, 1.96], [0.0, 0.0, 1.96], [-7.841, 0.0, 1.96], [-5.881, 1.386, 1.96], [-1.96, 1.386, 1.96], [-9.802, 1.386, 1.96], [-1.96, 2.772, 3.921], [-9.802, 2.772, 3.921], [-5.881, 2.772, 3.921], [-3.921, 4.158, 3.921], [0.0, 4.158, 3.921], [-7.841, 4.158, 3.921], [-0.008, 0.02, 5.877], [-7.837, 0.033, 5.886], [-3.918, -0.077, 5.975], [-1.989, 1.318, 5.807], [-9.805, 1.411, 5.874], [-5.851, 1.382, 5.889], [-9.856, 2.886, 7.767], [-5.876, 2.817, 7.839], [-0.144, 4.114, 7.763], [-1.931, 2.549, 7.799], [-7.864, 4.24, 7.88], [-3.798, 4.027, 7.974], [-9.988, 1.471, 9.646], [-5.94, 1.439, 9.77], [-1.066, 1.622, 9.827], [-7.963, 0.054, 9.964], [-0.768, 4.694, 10.079], [-3.275, 4.571, 10.398], [-6.497, 3.579, 10.836], [-10.439, 3.374, 11.232], [-11.102, 0.506, 11.881], [-5.194, 0.137, 11.945], [-3.912, 2.89, 11.993], [-8.255, 1.76, 12.01], [-2.358, 0.626, 12.15], [-8.324, 4.564, 12.349], [-1.322, 3.356, 12.367], [-6.009, 3.124, 13.388], [-10.745, 3.143, 13.821], [-6.544, 0.405, 14.258], [-0.633, 0.305, 14.268], [-9.534, 0.494, 14.367], [-3.597, 4.514, 14.269], [-3.648, 1.728, 14.394], [-8.38, 3.132, 14.956], [-1.311, 3.101, 15.353], [-6.023, 3.104, 16.125], [-1.88, 0.365, 16.545], [-10.722, 4.546, 16.573], [-10.74, 1.775, 16.638], [-4.845, 0.281, 16.586], [-7.783, 0.366, 16.628], [-3.653, 3.1, 17.098], [-8.407, 3.159, 17.796], [-1.281, 3.118, 18.251], [-8.995, 0.398, 18.926], [-6.079, 4.533, 18.895], [-6.079, 1.729, 18.837], [-0.146, 0.32, 18.865], [-3.143, 0.389, 18.881], [-10.708, 3.106, 19.391]]}, "structure_relaxed_in_r2scan": {"lattice_angstrom": [[0.0, 5.545, 0.0], [-11.762, 0.0, 0.0], [1.511, -2.602, 35.053]], "species": ["Au", "Ta", "Ta", "Au", "Ta", "Si", "Ta", "Ta", "Au", "Si", "Ta", "Ge", "Ta", "Si", "Ge", "Ge", "Si", "Ge", "Ge", "Ge", "Si", "Si", "Si", "Si", "Ge", "Si", "Ge", "Ge", "Si", "Si", "Si", "Ge", "Ge", "Ge", "Si", "Si", "Si", "Ge", "Ge", "Ge", "Si", "Si", "Si", "Ge", "Ge", "Ge", "Si", "Si", "Si", "Ge", "Ge", "Ge", "Si", "Si", "Si", "Ge", "Ge", "Ge", "Si", "Si", "Si", "Ge", "Ge", "Ge", "Si", "Si", "Si", "Ge", "Ge", "Ge", "Si", "Si", "Ge", "Si", "Ge", "Ge", "Ge", "Ge", "Au", "Si", "Si", "Si", "Ge", "Ge", "Ta", "Ta", "Si", "Ta", "Au", "Ta", "Ta", "Au", "Ta", "Ta", "Ta", "Au", "Ta", "Ta", "Ta", "Au", "Ta", "Ta", "Ta", "Ta", "Au", "Ta", "Ta", "Au", "Ta", "Ta", "Ta", "Ta", "Au", "Ta", "Ta"], "cartesian_positions_angstrom": [[-5.208, 0.214, -15.18], [-9.779, 0.462, -14.394], [-3.002, 1.617, -14.023], [-8.851, 3.289, -13.884], [-2.944, 4.379, -13.999], [-7.267, 5.473, -13.814], [-5.941, 2.963, -13.858], [-0.131, 3.243, -13.874], [-0.623, 0.508, -13.012], [-10.244, 2.01, -12.218], [-5.114, 0.128, -12.254], [-4.215, 2.968, -11.831], [-7.747, 1.432, -11.86], [-1.854, 2.441, -11.789], [-7.0, 3.915, -11.45], [-11.839, 4.061, -11.454], [-3.938, 5.432, -9.966], [-5.86, 1.496, -9.939], [-9.896, 1.422, -9.826], [-1.986, 1.283, -9.702], [-7.945, 5.521, -9.787], [-11.77, 5.498, -9.598], [-5.857, 2.76, -7.901], [-9.804, 2.784, -7.844], [-3.922, 4.157, -7.916], [-1.967, 2.753, -7.815], [-7.824, 4.149, -7.825], [-11.764, 4.116, -7.694], [-0.002, 0.03, -5.829], [-7.824, 0.005, -5.875], [-3.926, -0.024, -5.915], [-1.983, 1.38, -5.862], [-9.782, 1.383, -5.886], [-5.868, 1.392, -5.907], [-9.802, 2.772, -3.921], [-5.881, 2.772, -3.921], [-1.96, 2.772, -3.921], [0.0, 4.158, -3.921], [-7.841, 4.158, -3.921], [-3.921, 4.158, -3.921], [-7.841, 0.0, -1.96], [-3.921, 0.0, -1.96], [0.0, 0.0, -1.96], [-9.802, 1.386, -1.96], [-5.881, 1.386, -1.96], [-1.96, 1.386, -1.96], [-5.881, 2.772, 0.0], [-1.96, 2.772, 0.0], [-9.802, 2.772, 0.0], [-7.841, 4.158, 0.0], [-3.921, 4.158, 0.0], [0.0, 4.158, 0.0], [-3.921, 0.0, 1.96], [0.0, 0.0, 1.96], [-7.841, 0.0, 1.96], [-5.881, 1.386, 1.96], [-1.96, 1.386, 1.96], [-9.802, 1.386, 1.96], [-1.96, 2.772, 3.921], [-9.802, 2.772, 3.921], [-5.881, 2.772, 3.921], [-3.921, 4.158, 3.921], [0.0, 4.158, 3.921], [-7.841, 4.158, 3.921], [0.001, 0.023, 5.864], [-7.838, 0.032, 5.881], [-3.913, -0.067, 5.97], [-1.982, 1.315, 5.789], [-9.801, 1.408, 5.864], [-5.852, 1.385, 5.885], [-9.874, 2.849, 7.775], [-5.868, 2.811, 7.839], [-0.133, 4.122, 7.754], [-1.931, 2.567, 7.758], [-7.877, 4.206, 7.86], [-3.786, 4.036, 7.97], [-10.065, 1.375, 9.634], [-5.891, 1.379, 9.749], [-1.227, 1.618, 9.809], [-7.952, 0.084, 9.872], [-0.649, 4.781, 10.059], [-3.265, 4.533, 10.403], [-6.448, 3.568, 10.789], [-10.48, 3.346, 11.198], [-11.131, 0.619, 11.94], [-5.185, 0.132, 11.932], [-3.893, 2.807, 11.963], [-8.274, 1.739, 11.894], [-2.369, 0.658, 12.18], [-8.353, 4.54, 12.298], [-1.336, 3.439, 12.294], [-5.998, 3.015, 13.332], [-10.737, 3.256, 13.781], [-6.528, 0.298, 14.24], [-0.595, 0.319, 14.284], [-9.488, 0.612, 14.316], [-3.605, 4.518, 14.311], [-3.634, 1.745, 14.448], [-8.359, 3.262, 14.905], [-1.287, 3.164, 15.37], [-6.044, 3.043, 16.112], [-1.939, 0.392, 16.508], [-10.654, 4.557, 16.541], [-10.783, 1.798, 16.596], [-4.9, 0.199, 16.614], [-7.823, 0.332, 16.598], [-3.652, 3.048, 17.071], [-8.395, 3.034, 17.752], [-1.313, 3.052, 18.266], [-8.988, 0.311, 18.924], [-6.136, 4.512, 18.928], [-6.033, 1.723, 18.82], [-0.166, 0.28, 18.781], [-3.111, 0.371, 18.914], [-10.704, 3.066, 19.335]]}}, {"contact_face": "(100)", "contact_strains_percent": [6.4, 0.3], "area_angstrom2": 87.0, "formula": "Au18Ge54Si54Ta51", "electron_barrier_eV": 0.57, "hole_barrier_eV": 0.46, "interface_energy_J_per_m2": 0.81, "k_mesh": [6, 2, 1], "largest_force_eV_per_angstrom": 0.085, "relaxation_settled": true, "thickest_mixed_layer_angstrom": 0.0, "contact_atoms": 69, "contact_atoms_over_3.6_angstrom_from_the_semiconductors": 45, "structure_from_the_learned_potential": {"lattice_angstrom": [[0.0, 5.545, 0.0], [-15.682, 0.0, 0.0], [-7.569, -1.138, 40.408]], "species": ["Au", "Au", "Ta", "Au", "Ta", "Ta", "Ta", "Ta", "Ta", "Ta", "Ta", "Ta", "Au", "Ta", "Ta", "Ta", "Ta", "Ta", "Ta", "Au", "Au", "Si", "Ge", "Si", "Si", "Ge", "Ge", "Si", "Si", "Ge", "Si", "Ge", "Ge", "Si", "Si", "Si", "Ge", "Ge", "Si", "Si", "Si", "Si", "Ge", "Ge", "Si", "Ge", "Ge", "Si", "Si", "Si", "Si", "Ge", "Ge", "Ge", "Ge", "Si", "Si", "Si", "Si", "Ge", "Ge", "Ge", "Ge", "Si", "Si", "Si", "Si", "Ge", "Ge", "Ge", "Ge", "Si", "Si", "Si", "Si", "Ge", "Ge", "Ge", "Ge", "Si", "Si", "Si", "Si", "Ge", "Ge", "Ge", "Ge", "Si", "Si", "Si", "Si", "Ge", "Ge", "Ge", "Ge", "Si", "Si", "Si", "Si", "Ge", "Ge", "Ge", "Ge", "Ge", "Ge", "Ge", "Si", "Ge", "Si", "Si", "Si", "Si", "Si", "Si", "Ge", "Si", "Ge", "Ge", "Ge", "Ge", "Ge", "Ge", "Ge", "Si", "Ge", "Ge", "Si", "Si", "Si", "Au", "Au", "Ta", "Ta", "Au", "Ta", "Ta", "Ta", "Ta", "Ta", "Ta", "Ta", "Ta", "Ta", "Ta", "Ta", "Au", "Ta", "Au", "Ta", "Au", "Ta", "Ta", "Ta", "Ta", "Ta", "Ta", "Au", "Au", "Au", "Ta", "Ta", "Ta", "Ta", "Ta", "Ta", "Ta", "Ta", "Ta", "Au", "Au", "Au", "Ta", "Ta", "Ta", "Ta", "Ta", "Ta"], "cartesian_positions_angstrom": [[-6.891, 0.673, -16.395], [-1.62, 0.423, -16.426], [-14.647, 4.848, -16.424], [-12.146, 0.885, -16.413], [-14.811, 2.053, -16.423], [-4.238, 1.95, -16.326], [-9.515, 4.91, -16.314], [-9.448, 2.149, -16.286], [-4.318, 4.714, -16.28], [-12.008, 3.605, -14.95], [-1.769, 3.228, -14.928], [-6.884, 3.427, -14.908], [-14.719, 3.451, -14.087], [-10.772, 0.779, -13.985], [-2.98, 0.538, -13.991], [-5.584, 0.483, -13.908], [-8.183, 0.83, -13.857], [-0.321, 0.644, -13.884], [-13.428, 0.697, -13.877], [-9.428, 3.683, -13.712], [-4.357, 3.136, -13.699], [-12.024, 2.401, -12.466], [-1.723, 4.434, -12.396], [-6.429, 2.302, -12.22], [-1.631, 2.074, -12.163], [-7.326, 4.55, -12.1], [-12.083, 4.761, -12.077], [-9.653, 1.921, -11.956], [-14.651, 2.12, -11.927], [-4.219, 4.998, -11.885], [-14.758, 4.754, -11.899], [-5.958, 1.517, -9.857], [-1.917, 1.333, -9.847], [-7.747, 5.458, -9.82], [-11.78, 5.595, -9.82], [-15.606, 5.473, -9.768], [-9.717, 1.266, -9.694], [-13.765, 1.441, -9.708], [-3.993, 0.151, -9.665], [-1.954, 2.765, -7.91], [-9.783, 2.785, -7.852], [-5.898, 2.781, -7.837], [-11.761, 4.162, -7.885], [-3.932, 4.15, -7.841], [-13.721, 2.807, -7.785], [-7.818, 4.155, -7.824], [-0.002, 4.134, -7.807], [-11.75, -0.01, -5.895], [-7.845, 0.013, -5.876], [-3.914, -0.01, -5.878], [-0.013, 0.013, -5.876], [-13.712, 1.369, -5.869], [-9.803, 1.399, -5.884], [-5.872, 1.377, -5.885], [-1.97, 1.404, -5.908], [-9.802, 2.772, -3.921], [-5.881, 2.772, -3.921], [-1.96, 2.772, -3.921], [-13.722, 2.772, -3.921], [-11.762, 4.158, -3.921], [-7.841, 4.158, -3.921], [-3.921, 4.158, -3.921], [0.0, 4.158, -3.921], [-7.841, 0.0, -1.96], [-3.921, 0.0, -1.96], [0.0, 0.0, -1.96], [-11.762, 0.0, -1.96], [-9.802, 1.386, -1.96], [-5.881, 1.386, -1.96], [-1.96, 1.386, -1.96], [-13.722, 1.386, -1.96], [-5.881, 2.772, 0.0], [-1.96, 2.772, 0.0], [-13.722, 2.772, 0.0], [-9.802, 2.772, 0.0], [-7.841, 4.158, 0.0], [-3.921, 4.158, 0.0], [0.0, 4.158, 0.0], [-11.762, 4.158, 0.0], [-3.921, 0.0, 1.96], [0.0, 0.0, 1.96], [-11.762, 0.0, 1.96], [-7.841, 0.0, 1.96], [-5.881, 1.386, 1.96], [-1.96, 1.386, 1.96], [-13.722, 1.386, 1.96], [-9.802, 1.386, 1.96], [-1.96, 2.772, 3.921], [-13.722, 2.772, 3.921], [-9.802, 2.772, 3.921], [-5.881, 2.772, 3.921], [-3.921, 4.158, 3.921], [0.0, 4.158, 3.921], [-11.762, 4.158, 3.921], [-7.841, 4.158, 3.921], [-0.001, -0.02, 5.898], [-11.76, 0.024, 5.854], [-7.846, -0.022, 5.904], [-3.928, 0.029, 5.858], [-1.948, 1.382, 5.877], [-13.738, 1.386, 5.894], [-9.783, 1.389, 5.906], [-5.901, 1.389, 5.884], [-11.758, 4.098, 7.734], [-3.925, 4.138, 7.763], [-15.697, 4.156, 7.889], [-1.985, 2.782, 7.829], [-7.846, 4.166, 7.905], [-5.873, 2.784, 7.847], [-13.733, 2.773, 7.868], [-9.798, 2.761, 7.898], [-11.753, 5.484, 9.631], [-3.911, 5.435, 9.738], [-0.028, 0.13, 9.77], [-5.805, 1.368, 9.764], [-7.858, 0.147, 9.788], [-2.048, 1.407, 9.772], [-13.649, 1.361, 9.801], [-9.909, 1.423, 9.9], [-11.723, 4.551, 11.762], [-3.78, 4.144, 11.863], [-7.46, 4.924, 11.967], [-0.41, 4.96, 11.978], [-2.537, 2.074, 12.069], [-5.265, 2.106, 12.092], [-13.304, 2.139, 12.168], [-10.323, 2.162, 12.266], [-15.646, 2.526, 12.446], [-8.034, 2.542, 12.481], [-9.233, 5.029, 13.885], [-14.412, 5.041, 13.95], [-11.818, 0.745, 13.937], [-1.547, 3.756, 13.999], [-4.005, 5.287, 14.015], [-11.833, 3.516, 14.014], [-1.341, 0.949, 14.022], [-6.631, 0.947, 14.019], [-6.463, 3.758, 14.062], [-9.217, 2.237, 14.86], [-14.464, 2.257, 14.876], [-3.983, 2.381, 14.965], [-10.53, 4.903, 16.383], [-0.08, 5.103, 16.412], [-7.895, 5.102, 16.406], [-13.118, 4.898, 16.417], [-11.836, 2.093, 16.439], [-2.659, 5.1, 16.466], [-1.356, 2.356, 16.473], [-5.309, 5.101, 16.473], [-6.631, 2.328, 16.471], [-3.993, 2.37, 17.62], [-14.431, 2.266, 17.597], [-9.237, 2.251, 17.588], [-1.381, 3.72, 18.995], [-11.842, 3.601, 18.95], [-6.604, 3.703, 18.967], [-3.981, 5.136, 18.983], [-14.444, 5.039, 18.947], [-9.241, 5.009, 18.929], [-1.354, 0.946, 18.986], [-11.834, 0.828, 18.996], [-6.64, 0.925, 18.967], [-4.002, 2.333, 20.209], [-14.454, 2.265, 20.212], [-9.229, 2.244, 20.189], [-5.308, 5.052, 21.474], [-0.077, 5.164, 21.498], [-10.548, 4.985, 21.503], [-1.379, 2.372, 21.546], [-11.847, 2.21, 21.536], [-6.617, 2.33, 21.496], [-2.663, 5.139, 21.529], [-13.132, 4.955, 21.504], [-7.91, 5.15, 21.459], [-3.983, 2.442, 22.84], [-14.454, 2.304, 22.872], [-9.246, 2.146, 22.833]]}, "structure_relaxed_in_r2scan": {"lattice_angstrom": [[0.0, 5.545, 0.0], [-15.682, 0.0, 0.0], [-7.58, -1.151, 40.401]], "species": ["Au", "Au", "Ta", "Au", "Ta", "Ta", "Ta", "Ta", "Ta", "Ta", "Ta", "Ta", "Au", "Ta", "Ta", "Ta", "Ta", "Ta", "Ta", "Au", "Au", "Si", "Ge", "Si", "Si", "Ge", "Ge", "Si", "Si", "Ge", "Si", "Ge", "Ge", "Si", "Si", "Si", "Ge", "Ge", "Si", "Si", "Si", "Si", "Ge", "Ge", "Si", "Ge", "Ge", "Si", "Si", "Si", "Si", "Ge", "Ge", "Ge", "Ge", "Si", "Si", "Si", "Si", "Ge", "Ge", "Ge", "Ge", "Si", "Si", "Si", "Si", "Ge", "Ge", "Ge", "Ge", "Si", "Si", "Si", "Si", "Ge", "Ge", "Ge", "Ge", "Si", "Si", "Si", "Si", "Ge", "Ge", "Ge", "Ge", "Si", "Si", "Si", "Si", "Ge", "Ge", "Ge", "Ge", "Si", "Si", "Si", "Si", "Ge", "Ge", "Ge", "Ge", "Ge", "Ge", "Ge", "Si", "Ge", "Si", "Si", "Si", "Si", "Si", "Si", "Ge", "Si", "Ge", "Ge", "Ge", "Ge", "Ge", "Ge", "Ge", "Si", "Ge", "Ge", "Si", "Si", "Si", "Au", "Au", "Ta", "Ta", "Au", "Ta", "Ta", "Ta", "Ta", "Ta", "Ta", "Ta", "Ta", "Ta", "Ta", "Ta", "Au", "Ta", "Au", "Ta", "Au", "Ta", "Ta", "Ta", "Ta", "Ta", "Ta", "Au", "Au", "Au", "Ta", "Ta", "Ta", "Ta", "Ta", "Ta", "Ta", "Ta", "Ta", "Au", "Au", "Au", "Ta", "Ta", "Ta", "Ta", "Ta", "Ta"], "cartesian_positions_angstrom": [[-6.874, 0.62, -16.361], [-1.606, 0.391, -16.416], [-14.619, 4.851, -16.397], [-12.145, 0.969, -16.406], [-14.82, 2.053, -16.398], [-4.181, 1.945, -16.368], [-9.584, 4.928, -16.331], [-9.389, 2.158, -16.231], [-4.295, 4.71, -16.201], [-12.013, 3.675, -14.906], [-1.738, 3.195, -14.92], [-6.875, 3.424, -14.909], [-14.718, 3.445, -14.043], [-10.776, 0.833, -13.977], [-2.961, 0.469, -13.966], [-5.578, 0.492, -13.841], [-8.162, 0.807, -13.82], [-0.321, 0.647, -13.86], [-13.411, 0.683, -13.854], [-9.416, 3.784, -13.686], [-4.352, 3.032, -13.684], [-12.021, 2.389, -12.406], [-1.71, 4.422, -12.33], [-6.605, 2.236, -12.119], [-1.675, 2.061, -12.166], [-7.216, 4.568, -12.026], [-12.083, 4.742, -12.057], [-9.548, 1.974, -11.979], [-14.623, 2.098, -11.901], [-4.265, 4.92, -11.888], [-14.778, 4.762, -11.868], [-5.961, 1.489, -9.806], [-1.939, 1.308, -9.847], [-7.766, 5.477, -9.772], [-11.77, 5.628, -9.811], [-15.603, 5.476, -9.736], [-9.719, 1.321, -9.716], [-13.779, 1.446, -9.684], [-4.006, 0.096, -9.676], [-1.966, 2.742, -7.9], [-9.791, 2.788, -7.832], [-5.906, 2.783, -7.814], [-11.753, 4.185, -7.881], [-3.935, 4.136, -7.825], [-13.713, 2.827, -7.778], [-7.832, 4.155, -7.801], [-0.02, 4.117, -7.801], [-11.75, -0.002, -5.89], [-7.848, 0.018, -5.869], [-3.914, -0.011, -5.876], [-0.014, 0.01, -5.882], [-13.713, 1.374, -5.875], [-9.808, 1.398, -5.877], [-5.873, 1.373, -5.877], [-1.973, 1.395, -5.898], [-9.802, 2.772, -3.921], [-5.881, 2.772, -3.921], [-1.96, 2.772, -3.921], [-13.722, 2.772, -3.921], [-11.762, 4.158, -3.921], [-7.841, 4.158, -3.921], [-3.921, 4.158, -3.921], [0.0, 4.158, -3.921], [-7.841, 0.0, -1.96], [-3.921, 0.0, -1.96], [0.0, 0.0, -1.96], [-11.762, 0.0, -1.96], [-9.802, 1.386, -1.96], [-5.881, 1.386, -1.96], [-1.96, 1.386, -1.96], [-13.722, 1.386, -1.96], [-5.881, 2.772, 0.0], [-1.96, 2.772, 0.0], [-13.722, 2.772, 0.0], [-9.802, 2.772, 0.0], [-7.841, 4.158, 0.0], [-3.921, 4.158, 0.0], [0.0, 4.158, 0.0], [-11.762, 4.158, 0.0], [-3.921, 0.0, 1.96], [0.0, 0.0, 1.96], [-11.762, 0.0, 1.96], [-7.841, 0.0, 1.96], [-5.881, 1.386, 1.96], [-1.96, 1.386, 1.96], [-13.722, 1.386, 1.96], [-9.802, 1.386, 1.96], [-1.96, 2.772, 3.921], [-13.722, 2.772, 3.921], [-9.802, 2.772, 3.921], [-5.881, 2.772, 3.921], [-3.921, 4.158, 3.921], [0.0, 4.158, 3.921], [-11.762, 4.158, 3.921], [-7.841, 4.158, 3.921], [-0.002, -0.014, 5.893], [-11.763, 0.023, 5.85], [-7.84, -0.014, 5.893], [-3.924, 0.022, 5.875], [-1.949, 1.386, 5.874], [-13.741, 1.384, 5.887], [-9.784, 1.385, 5.894], [-5.897, 1.392, 5.875], [-11.76, 4.104, 7.725], [-3.919, 4.144, 7.801], [-15.69, 4.171, 7.886], [-1.972, 2.789, 7.813], [-7.845, 4.181, 7.892], [-5.874, 2.793, 7.819], [-13.734, 2.783, 7.848], [-9.792, 2.783, 7.859], [-11.749, 5.51, 9.598], [-3.91, 5.465, 9.775], [-0.01, 0.126, 9.777], [-5.825, 1.401, 9.752], [-7.874, 0.148, 9.781], [-2.026, 1.434, 9.769], [-13.64, 1.396, 9.802], [-9.914, 1.461, 9.864], [-11.709, 4.633, 11.761], [-3.796, 4.192, 11.936], [-7.439, 4.892, 11.942], [-0.432, 4.915, 11.969], [-2.64, 2.025, 12.041], [-5.17, 2.035, 12.052], [-13.306, 2.167, 12.174], [-10.314, 2.173, 12.224], [-15.698, 2.383, 12.395], [-7.978, 2.373, 12.407], [-9.235, 5.05, 13.905], [-14.368, 5.075, 13.939], [-11.798, 0.761, 13.943], [-1.605, 3.721, 13.943], [-4.0, 5.371, 14.125], [-11.805, 3.522, 13.985], [-1.406, 0.927, 13.986], [-6.567, 0.92, 13.996], [-6.399, 3.718, 13.974], [-9.218, 2.26, 14.8], [-14.441, 2.284, 14.817], [-3.996, 2.489, 15.107], [-10.537, 4.938, 16.403], [-0.05, 5.047, 16.389], [-7.914, 5.008, 16.372], [-13.112, 4.933, 16.435], [-11.833, 2.124, 16.435], [-2.632, 5.056, 16.517], [-1.349, 2.308, 16.437], [-5.333, 5.01, 16.538], [-6.628, 2.265, 16.438], [-3.991, 2.428, 17.702], [-14.443, 2.187, 17.593], [-9.218, 2.15, 17.579], [-1.424, 3.697, 18.984], [-11.833, 3.609, 18.927], [-6.536, 3.68, 18.955], [-3.966, 5.316, 19.036], [-14.438, 4.912, 18.967], [-9.23, 4.866, 18.951], [-1.256, 0.926, 18.974], [-11.828, 0.842, 19.041], [-6.718, 0.911, 18.957], [-3.97, 2.447, 20.246], [-14.433, 2.199, 20.234], [-9.249, 2.157, 20.201], [-5.315, 5.082, 21.483], [-0.064, 5.052, 21.496], [-10.536, 5.12, 21.511], [-1.366, 2.264, 21.546], [-11.844, 2.421, 21.546], [-6.611, 2.288, 21.478], [-2.663, 5.056, 21.556], [-13.139, 5.112, 21.51], [-7.905, 5.038, 21.467], [-3.996, 2.466, 22.874], [-14.446, 2.266, 22.875], [-9.231, 2.127, 22.845]]}}, {"contact_face": "(100)", "contact_strains_percent": [6.4, 0.3], "area_angstrom2": 87.0, "formula": "Au21Ge50Si50Ta51", "electron_barrier_eV": 0.64, "hole_barrier_eV": 0.39, "interface_energy_J_per_m2": 0.96, "depth_of_the_deepest_atom_whose_bonding_differs_from_the_bulks_angstrom": 6.0, "k_mesh": [4, 2, 1], "largest_force_eV_per_angstrom": 0.114, "relaxation_settled": true, "thickest_mixed_layer_angstrom": 2.7, "contact_atoms": 72, "contact_atoms_over_3.6_angstrom_from_the_semiconductors": 42, "structure_from_the_learned_potential": {"lattice_angstrom": [[-7.841, 0.0, 0.0], [-3.921, -11.089, 0.0], [2.354, -1.395, 38.679]], "species": ["Au", "Ta", "Au", "Ta", "Ta", "Ta", "Au", "Ta", "Ta", "Ta", "Ta", "Ta", "Si", "Ta", "Ta", "Ta", "Au", "Ta", "Au", "Au", "Ta", "Au", "Si", "Ge", "Au", "Ge", "Si", "Si", "Ge", "Ge", "Si", "Ge", "Ge", "Si", "Si", "Ge", "Ge", "Si", "Si", "Si", "Ge", "Ge", "Si", "Ge", "Si", "Ge", "Si", "Si", "Si", "Si", "Ge", "Ge", "Ge", "Ge", "Si", "Si", "Si", "Si", "Ge", "Ge", "Ge", "Ge", "Si", "Si", "Si", "Si", "Ge", "Ge", "Ge", "Ge", "Si", "Si", "Si", "Si", "Ge", "Ge", "Ge", "Ge", "Si", "Si", "Si", "Si", "Ge", "Ge", "Ge", "Ge", "Si", "Si", "Si", "Si", "Ge", "Ge", "Ge", "Ge", "Si", "Si", "Si", "Si", "Ge", "Ge", "Ge", "Ge", "Si", "Ge", "Ge", "Si", "Ge", "Si", "Si", "Au", "Si", "Ge", "Ta", "Ge", "Ge", "Si", "Si", "Si", "Ge", "Si", "Si", "Ge", "Ge", "Ge", "Ta", "Ta", "Ta", "Au", "Ta", "Ta", "Ta", "Au", "Au", "Ta", "Ta", "Ta", "Ta", "Au", "Ta", "Ta", "Au", "Au", "Ta", "Ta", "Ta", "Ta", "Ta", "Ta", "Ta", "Ta", "Ta", "Ta", "Ta", "Ta", "Au", "Au", "Au", "Ta", "Ta", "Ta", "Ta", "Ta", "Ta", "Au", "Au", "Au", "Ta", "Ta", "Ta", "Ta", "Ta", "Ta"], "cartesian_positions_angstrom": [[-9.18, -10.184, -16.438], [-4.188, -9.164, -16.301], [-1.293, -2.758, -16.267], [-10.154, -7.209, -16.276], [-6.262, -10.944, -16.252], [-4.165, -1.813, -16.23], [-5.199, -6.387, -16.234], [-8.046, -5.511, -16.199], [-6.232, -3.578, -16.165], [-7.212, -8.26, -14.808], [-7.298, -0.772, -14.778], [-3.247, -4.552, -14.691], [-9.804, -8.982, -14.39], [-8.209, -10.999, -13.908], [-2.278, -1.77, -13.861], [-4.104, -7.599, -13.866], [-5.209, -2.613, -13.768], [-8.076, -3.589, -13.726], [-9.167, -6.297, -13.713], [-5.418, -10.151, -13.714], [-6.126, -5.574, -13.676], [-10.731, -10.266, -12.503], [-6.041, -8.218, -12.194], [-3.844, -5.663, -12.169], [-8.514, -8.702, -12.08], [-8.032, -1.455, -12.05], [-2.37, -3.581, -12.041], [-6.338, -3.533, -11.823], [-3.812, -1.493, -11.75], [-7.629, -6.256, -11.678], [-7.829, -0.01, -10.023], [-5.866, -9.654, -10.025], [-9.683, -9.735, -9.972], [-3.854, -0.078, -9.81], [-3.926, -5.489, -9.741], [-1.996, -4.115, -9.688], [-5.887, -4.135, -9.562], [-7.88, -5.446, -9.498], [-9.825, -8.408, -7.936], [-5.884, -8.394, -7.936], [-7.837, -1.294, -7.915], [-3.931, -7.007, -7.89], [-1.936, -2.693, -7.802], [-3.878, -1.331, -7.776], [-5.868, -2.648, -7.755], [-7.862, -7.045, -7.776], [-7.837, -5.569, -5.877], [-3.916, -5.568, -5.923], [-3.916, 0.044, -5.844], [-0.006, 0.01, -5.895], [-9.816, -9.697, -5.896], [-5.87, -9.685, -5.898], [-5.878, -4.158, -5.88], [-1.947, -4.165, -5.891], [-5.881, -2.772, -3.921], [-1.96, -2.772, -3.921], [-5.881, -8.317, -3.921], [-9.802, -8.317, -3.921], [-7.841, -6.931, -3.921], [-3.921, -6.931, -3.921], [-3.921, -1.386, -3.921], [-7.841, -1.386, -3.921], [-3.921, 0.0, -1.96], [0.0, 0.0, -1.96], [-3.921, -5.545, -1.96], [-7.841, -5.545, -1.96], [-5.881, -4.158, -1.96], [-1.96, -4.158, -1.96], [-5.881, -9.703, -1.96], [-9.802, -9.703, -1.96], [-5.881, -8.317, 0.0], [-9.802, -8.317, 0.0], [-1.96, -2.772, 0.0], [-5.881, -2.772, 0.0], [-3.921, -1.386, 0.0], [-7.841, -1.386, 0.0], [-3.921, -6.931, 0.0], [-7.841, -6.931, 0.0], [-3.921, -5.545, 1.96], [-7.841, -5.545, 1.96], [0.0, 0.0, 1.96], [-3.921, 0.0, 1.96], [-5.881, -9.703, 1.96], [-9.802, -9.703, 1.96], [-1.96, -4.158, 1.96], [-5.881, -4.158, 1.96], [-1.96, -2.772, 3.921], [-5.881, -2.772, 3.921], [-9.802, -8.317, 3.921], [-5.881, -8.317, 3.921], [-3.921, -6.931, 3.921], [-7.841, -6.931, 3.921], [-7.841, -1.386, 3.921], [-3.921, -1.386, 3.921], [0.008, 0.105, 5.775], [-3.972, 0.006, 5.89], [-7.845, -5.611, 5.907], [-3.915, -5.537, 5.933], [-1.936, -4.208, 5.912], [-5.921, -4.18, 5.969], [-9.812, -9.659, 5.807], [-5.92, -9.707, 5.887], [-1.99, -1.583, 8.296], [-4.22, -1.842, 7.51], [-3.877, -7.042, 7.829], [-5.856, -8.372, 7.896], [-7.766, -6.942, 7.957], [-9.683, -8.366, 7.888], [-8.673, -10.617, 8.262], [-8.885, -3.82, 8.245], [-6.305, -3.309, 8.31], [-7.648, -0.794, 7.91], [-5.944, -1.18, 9.803], [-5.742, -4.984, 10.105], [-7.676, -10.636, 10.392], [-7.847, -3.06, 10.382], [-1.91, -1.39, 10.556], [-3.834, -6.648, 10.242], [-5.69, -8.82, 10.305], [-9.633, -8.839, 10.282], [-7.833, -6.704, 10.521], [-9.635, -5.117, 10.604], [-11.719, -10.431, 10.64], [-4.1, -2.734, 10.906], [-5.759, -6.87, 12.17], [-7.77, -8.677, 12.216], [-3.893, -4.967, 12.299], [-6.766, -4.084, 12.37], [-9.673, -10.569, 12.367], [-1.863, -3.166, 12.432], [-7.773, -1.31, 12.37], [-10.688, -7.756, 12.302], [-2.806, -0.347, 12.62], [-8.709, -5.956, 13.295], [-4.755, -9.596, 13.328], [-4.894, -2.206, 13.442], [-5.746, -4.994, 14.789], [-6.76, -7.799, 14.743], [-9.662, -8.65, 14.738], [-7.788, -3.227, 14.83], [-2.886, -4.106, 14.86], [-6.802, -0.369, 14.854], [-3.894, -6.906, 14.736], [-7.835, -10.601, 14.891], [-1.802, -1.293, 14.913], [-4.843, -2.243, 16.058], [-4.833, -9.623, 15.988], [-8.723, -5.944, 15.972], [-9.674, -10.566, 17.359], [-5.744, -6.887, 17.312], [-1.802, -3.236, 17.378], [-7.798, -1.275, 17.366], [-7.81, -8.633, 17.322], [-3.878, -4.986, 17.378], [-2.871, -0.399, 17.363], [-10.712, -7.78, 17.295], [-6.772, -4.109, 17.355], [-4.812, -2.242, 18.648], [-4.813, -9.628, 18.599], [-8.77, -5.937, 18.617], [-9.666, -8.657, 19.874], [-5.739, -4.992, 19.891], [-1.79, -1.255, 19.838], [-6.768, -0.396, 19.892], [-6.763, -7.755, 19.889], [-2.88, -4.068, 19.94], [-7.793, -10.565, 19.836], [-3.863, -6.891, 19.902], [-7.802, -3.228, 19.895], [-4.899, -2.272, 21.242], [-4.806, -9.613, 21.206], [-8.756, -5.929, 21.268]]}, "structure_relaxed_in_r2scan": {"lattice_angstrom": [[-7.841, 0.0, 0.0], [-3.921, -11.089, 0.0], [2.36, -1.409, 38.719]], "species": ["Au", "Ta", "Au", "Ta", "Ta", "Ta", "Au", "Ta", "Ta", "Ta", "Ta", "Ta", "Si", "Ta", "Ta", "Ta", "Au", "Ta", "Au", "Au", "Ta", "Au", "Si", "Ge", "Au", "Ge", "Si", "Si", "Ge", "Ge", "Si", "Ge", "Ge", "Si", "Si", "Ge", "Ge", "Si", "Si", "Si", "Ge", "Ge", "Si", "Ge", "Si", "Ge", "Si", "Si", "Si", "Si", "Ge", "Ge", "Ge", "Ge", "Si", "Si", "Si", "Si", "Ge", "Ge", "Ge", "Ge", "Si", "Si", "Si", "Si", "Ge", "Ge", "Ge", "Ge", "Si", "Si", "Si", "Si", "Ge", "Ge", "Ge", "Ge", "Si", "Si", "Si", "Si", "Ge", "Ge", "Ge", "Ge", "Si", "Si", "Si", "Si", "Ge", "Ge", "Ge", "Ge", "Si", "Si", "Si", "Si", "Ge", "Ge", "Ge", "Ge", "Si", "Ge", "Ge", "Si", "Ge", "Si", "Si", "Au", "Si", "Ge", "Ta", "Ge", "Ge", "Si", "Si", "Si", "Ge", "Si", "Si", "Ge", "Ge", "Ge", "Ta", "Ta", "Ta", "Au", "Ta", "Ta", "Ta", "Au", "Au", "Ta", "Ta", "Ta", "Ta", "Au", "Ta", "Ta", "Au", "Au", "Ta", "Ta", "Ta", "Ta", "Ta", "Ta", "Ta", "Ta", "Ta", "Ta", "Ta", "Ta", "Au", "Au", "Au", "Ta", "Ta", "Ta", "Ta", "Ta", "Ta", "Au", "Au", "Au", "Ta", "Ta", "Ta", "Ta", "Ta", "Ta"], "cartesian_positions_angstrom": [[-9.249, -10.165, -16.422], [-4.271, -9.14, -16.287], [-1.329, -2.729, -16.216], [-10.192, -7.192, -16.215], [-6.298, -10.983, -16.294], [-4.213, -1.799, -16.279], [-5.262, -6.349, -16.193], [-8.095, -5.482, -16.169], [-6.288, -3.568, -16.21], [-7.3, -8.213, -14.791], [-7.25, -0.716, -14.792], [-3.308, -4.571, -14.703], [-9.839, -9.0, -14.349], [-8.234, -11.026, -13.886], [-2.278, -1.728, -13.794], [-4.134, -7.576, -13.849], [-5.214, -2.619, -13.886], [-8.053, -3.541, -13.689], [-9.211, -6.218, -13.631], [-5.481, -10.13, -13.749], [-6.122, -5.565, -13.576], [-10.797, -10.248, -12.442], [-6.064, -8.213, -12.19], [-3.75, -5.712, -12.131], [-8.548, -8.694, -12.061], [-8.06, -1.426, -12.024], [-2.353, -3.62, -12.049], [-6.18, -3.444, -11.806], [-3.962, -1.674, -11.723], [-7.628, -6.313, -11.633], [-7.842, -0.016, -10.001], [-5.884, -9.664, -10.04], [-9.698, -9.732, -9.962], [-3.889, -0.105, -9.854], [-3.914, -5.492, -9.718], [-1.979, -4.11, -9.68], [-5.895, -4.148, -9.568], [-7.883, -5.465, -9.486], [-9.825, -8.403, -7.91], [-5.891, -8.405, -7.93], [-7.816, -1.296, -7.891], [-3.938, -7.016, -7.881], [-1.922, -2.683, -7.793], [-3.868, -1.323, -7.794], [-5.85, -2.658, -7.755], [-7.86, -7.047, -7.759], [-7.834, -5.565, -5.87], [-3.915, -5.57, -5.921], [-3.911, 0.035, -5.849], [0.002, 0.017, -5.883], [-9.808, -9.702, -5.886], [-5.87, -9.694, -5.891], [-5.874, -4.159, -5.877], [-1.947, -4.166, -5.892], [-5.881, -2.772, -3.921], [-1.96, -2.772, -3.921], [-5.881, -8.317, -3.921], [-9.802, -8.317, -3.921], [-7.841, -6.931, -3.921], [-3.921, -6.931, -3.921], [-3.921, -1.386, -3.921], [-7.841, -1.386, -3.921], [-3.921, 0.0, -1.96], [0.0, 0.0, -1.96], [-3.921, -5.545, -1.96], [-7.841, -5.545, -1.96], [-5.881, -4.158, -1.96], [-1.96, -4.158, -1.96], [-5.881, -9.703, -1.96], [-9.802, -9.703, -1.96], [-5.881, -8.317, 0.0], [-9.802, -8.317, 0.0], [-1.96, -2.772, 0.0], [-5.881, -2.772, 0.0], [-3.921, -1.386, 0.0], [-7.841, -1.386, 0.0], [-3.921, -6.931, 0.0], [-7.841, -6.931, 0.0], [-3.921, -5.545, 1.96], [-7.841, -5.545, 1.96], [0.0, 0.0, 1.96], [-3.921, 0.0, 1.96], [-5.881, -9.703, 1.96], [-9.802, -9.703, 1.96], [-1.96, -4.158, 1.96], [-5.881, -4.158, 1.96], [-1.96, -2.772, 3.921], [-5.881, -2.772, 3.921], [-9.802, -8.317, 3.921], [-5.881, -8.317, 3.921], [-3.921, -6.931, 3.921], [-7.841, -6.931, 3.921], [-7.841, -1.386, 3.921], [-3.921, -1.386, 3.921], [0.01, 0.1, 5.794], [-3.953, -0.01, 5.891], [-7.826, -5.591, 5.868], [-3.901, -5.56, 5.927], [-1.932, -4.218, 5.876], [-5.89, -4.184, 5.959], [-9.801, -9.67, 5.793], [-5.922, -9.692, 5.899], [-1.975, -1.845, 8.31], [-4.22, -1.892, 7.509], [-3.831, -7.036, 7.835], [-5.861, -8.284, 7.846], [-7.806, -6.894, 7.928], [-9.656, -8.413, 7.895], [-8.728, -10.664, 8.256], [-8.854, -4.044, 8.26], [-6.244, -3.442, 8.348], [-7.695, -0.86, 7.931], [-5.896, -1.292, 9.738], [-5.634, -5.0, 10.157], [-7.693, -10.663, 10.384], [-7.825, -3.111, 10.377], [-1.948, -1.365, 10.554], [-3.718, -6.772, 10.287], [-5.724, -8.85, 10.209], [-9.745, -8.6, 10.375], [-7.882, -6.749, 10.49], [-9.629, -5.132, 10.703], [-11.768, -10.556, 10.402], [-4.092, -2.776, 10.954], [-5.784, -6.962, 12.124], [-7.784, -8.718, 12.212], [-3.91, -5.018, 12.335], [-6.812, -4.154, 12.377], [-9.758, -10.561, 12.275], [-1.889, -3.19, 12.474], [-7.795, -1.32, 12.298], [-10.76, -7.769, 12.518], [-2.901, -0.398, 12.663], [-8.678, -5.991, 13.403], [-4.829, -9.634, 13.436], [-5.038, -2.195, 13.479], [-5.804, -5.04, 14.804], [-6.813, -7.808, 14.782], [-9.775, -8.723, 14.842], [-7.777, -3.234, 14.843], [-2.946, -4.131, 14.876], [-6.846, -0.392, 14.829], [-3.934, -6.907, 14.905], [-7.874, -10.622, 14.966], [-1.818, -1.314, 14.947], [-4.858, -2.226, 16.079], [-4.87, -9.669, 16.062], [-8.763, -5.947, 16.052], [-9.66, -10.624, 17.361], [-5.815, -6.88, 17.371], [-1.873, -3.237, 17.386], [-7.857, -1.275, 17.403], [-7.744, -8.742, 17.381], [-3.857, -5.054, 17.436], [-2.878, -0.456, 17.427], [-10.687, -7.847, 17.407], [-6.771, -4.113, 17.388], [-4.824, -2.287, 18.663], [-4.846, -9.635, 18.679], [-8.777, -5.962, 18.672], [-9.713, -8.696, 19.992], [-5.761, -4.998, 19.964], [-1.802, -1.269, 19.906], [-6.736, -0.417, 19.89], [-6.783, -7.774, 19.966], [-2.879, -4.086, 19.938], [-7.799, -10.555, 19.876], [-3.87, -6.882, 19.954], [-7.811, -3.24, 19.929], [-4.93, -2.3, 21.27], [-4.777, -9.701, 21.293], [-8.774, -5.939, 21.322]]}}], "notes_on_the_results": {"notes": ["in 2 of its 3 cells the two crystals have mixed, so the interface isn't abrupt: the barrier there is that of the mixed layer found, and not of the contact's own crystal and face, and the interface energy includes the heat of that reaction, as far as this thin cell and short search let it go", "the search could add or remove atoms at the chemical potentials given, as if from a reservoir, and the interface energy includes what that gained; had the two crystals been their only source, with pure elements left over, the same cells would give 0.82 J/m², or less if those elements reacted in turn"]}, "run_times": ["structure search with the learned potential PET-MAD, 4 runs (83 to 177 atoms): 595 to 919 s each on 16 vCPUs (AMD EPYC).", "r²SCAN relaxation in our DFT code, 3 runs (115 to 177 atoms): 293 to 697 s each on 16 vCPUs (AMD EPYC).", "r²SCAN single point in our DFT code (115 atoms): 376 s on 16 vCPUs (AMD EPYC).", "r²SCAN single point in our DFT code (177 atoms): 124 s on 60 vCPUs (AMD EPYC).", "r²SCAN single point in our DFT code (172 atoms): 245 s on 16 vCPUs (AMD EPYC)."]}